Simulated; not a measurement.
{"material": "amorphous Al₃O₃N", "defect": "La in place of Al", "method": "These results are calculated by density functional theory, in the hybrid HSE06 unless a key names another functional. The film is modelled by 6 periodic cells, with no surface, which were chosen from 12 for a low energy and a wide gap. First the learned potential PET-MAD-S 1.6 quenched them from the melt at about 60 K/ps, with springs to keep hot anions from pairing. r²SCAN then aged each by keeping whichever of over 100 local disturbances lowered it, and r²SCAN+rVV10 relaxed it to zero stress. Plain r²SCAN then relaxed its atoms once more. Each site is a random Al atom of a cell. The film only relaxes about the defect, and isn't melted or annealed with it, so an impurity that was there during growth may be bonded otherwise. Our plane-wave PAW DFT code relaxed each charge at fixed volume and spin, first in r²SCAN (500 eV) from distorted starts and from the neighbouring charges' structures, and then in HSE06 (450 eV) from the best of those, at the k-point (¼, ¼, ¼), with Γ too for the band edges. Spin–orbit coupling and zero-point motion are left out. Charged cells have Kumagai and Oba's correction, and vertical levels that of Gake et al., both in our own code, with the film's dielectric constants from perturbation theory in r²SCAN, at Γ in one to three of its cells.", "known_error": "In our tests, mostly on vacancies, H and main-group guests in oxides and nitrides, a site's thermodynamic level in HSE06 moved by 0.05 eV in VASP at the same structures (root mean square), by 0.2 in a cell four times as large, and by 0.2 with 60% more starts, which moved a mean of six sites by 0.1. Most hardly moved, and a few by 1 eV or more. Those starts moved HSE06's vertical levels by 0.4 eV, and formation energies in both HSE06 and r²SCAN by 0.2, apart from two sites in Si₃N₄. Where we compared them, HSE06's gaps of such cells lay from about 1.5 eV under measured ones (SiO₂ and AlN) to about 1 over (Nb₂O₅), so whether a level near an edge is in a real film's gap isn't settled.", "check_against_measurements": "We found no measured level of an identified defect in an amorphous nitride. In HSE06, eleven vertical levels in amorphous oxides were 0.9 eV from measured absorption, photoemission and detrapping energies (root mean square), which misses our bar of 0.6, though an absorption also has the attraction that these leave out. The error in a change was 1.2 eV, against 2.1 for predicting none. HSE06's thermodynamic levels in two silicate glasses failed against redox potentials in melts: under 80% of pairs were in order, and changes were worse than predicting none. A melt compensates each charge and these cells don't, and the errors follow the defect's charge, by about 1 eV for each unit.", "definitions": "A level is the Fermi level at which two relaxed charges are equal in energy, whatever barrier lies between them. A vertical level keeps the atoms of its first charge, and has no attraction between electron and hole. Each method's edges are its own highest filled and lowest empty levels of the same cell with nothing added. They can be tail states, and they and the film's own traps can lie on the miscoordinated atoms that a fast quench leaves. U is the level at which a charge gains an electron less that at which it loses one. It is given only at sites where every carrier is on or beside the defect, and the spin on the La changes in both steps with no bond between anions made or broken, so its mean needn't be the difference of the mean levels. A carrier counts as spread if under about half of it lies in a sphere of 15 atoms' volume. So small a cell can't hold a shallow, hydrogen-like state. A state with no unpaired electron is spin-restricted. Each method has its own state of each charge, which is the lowest that it found, except that one with a spread carrier has to be 0.7 eV lower to count, and one with a carrier trapped elsewhere 0.5 eV. Charges that weren't tried can be lower, as the film itself can trap further carriers. A bond is any contact within 0.45 Å of the covalent radii's sum that no third atom bridges at over 80°. Formation energies have the Fermi level at the method's own valence edge, and exchange atoms with double hcp La and fcc Al. They leave out what the glass itself gained, where undoing the defect shows a gain. If the La held all the change, its formal valence would be the charge plus 3. An atom's spin or share is that in its Voronoi cell.", "charges_tried": ["+1", "0", "−1"], "site": "3 of 6", "place_angstrom": [6.47, 8.73, 7.71], "bonds_of_the_Al_that_was_there_in_r2scan": "O at 1.82, O at 1.87, O at 1.89, O at 1.92, O at 1.92 Å", "the_host_cells_atoms_by_number_of_bonds_in_r2scan": {"Al": {"4": 30, "5": 18}, "N": {"4": 16}, "O": {"2": 2, "3": 42, "4": 4}}, "structure_before_relaxing_made_from_the_r2scan_host": {"lattice_angstrom": [[10.847, -0.147, 0.051], [-0.147, 10.408, 0.004], [0.052, 0.003, 10.588]], "positions_angstrom": {"Al1": [5.86, 2.33, 2.82], "Al2": [1.14, 2.17, 2.41], "Al3": [4.69, 9.88, 2.21], "Al4": [3.04, 9.25, 5.79], "Al5": [9.18, 1.27, 5.56], "Al6": [9.52, 7.9, 7.76], "Al7": [4.68, 2.75, 0.03], "Al8": [5.92, 0.43, 5.23], "Al9": [10.06, 4.05, 5.0], "Al10": [2.42, 0.37, 0.4], "Al11": [1.99, 4.56, 0.81], "Al12": [1.47, 9.47, 2.86], "Al13": [9.42, 0.14, 8.49], "Al14": [7.47, 4.76, 3.58], "Al15": [8.58, 6.96, 5.3], "Al16": [4.9, 5.18, 2.05], "Al17": [6.89, 4.05, 8.96], "Al18": [5.64, 7.98, 4.81], "Al19": [2.44, 7.37, 8.73], "Al20": [6.34, 5.87, 6.72], "Al21": [0.89, 0.47, 5.05], "Al22": [10.2, 4.46, 2.13], "Al23": [5.68, 1.52, 8.08], "Al24": [4.37, 9.82, 9.83], "Al25": [8.96, 5.16, 7.71], "Al26": [10.89, 2.48, 7.29], "Al27": [6.15, 7.39, 1.9], "Al28": [7.28, 9.1, 10.59], "Al29": [8.81, 2.18, 2.23], "Al30": [2.03, 5.33, 3.52], "Al31": [9.88, 5.41, 10.22], "Al32": [7.65, 1.55, 0.05], "Al33": [7.11, 3.13, 5.82], "Al34": [10.86, 2.39, 10.4], "Al35": [1.05, 7.64, 5.66], "Al36": [4.49, 4.1, 4.77], "Al37": [3.51, 6.43, 6.39], "Al38": [8.67, 9.84, 3.88], "Al39": [9.2, 7.65, 2.17], "Al40": [1.35, 4.98, 6.85], "Al41": [3.14, 1.87, 6.47], "Al42": [3.14, 7.53, 0.86], "Al43": [1.42, 9.88, 8.01], "Al44": [0.61, 7.22, 1.1], "Al45": [10.03, 10.27, 1.04], "Al46": [3.24, 3.97, 8.44], "Al47": [5.34, 6.79, 9.55], "N48": [9.84, 6.17, 1.33], "N49": [2.04, 6.25, 1.81], "N50": [10.41, 4.31, 6.87], "N51": [2.11, 8.34, 7.2], "N52": [4.8, 6.65, 0.9], "N53": [2.94, 9.36, 1.62], "N54": [2.71, 5.7, 8.02], "N55": [0.28, 4.31, 0.18], "N56": [7.26, 4.31, 7.17], "N57": [1.93, 5.99, 5.39], "N58": [0.84, 1.2, 0.79], "N59": [6.37, 2.37, 9.6], "N60": [6.18, 3.52, 4.22], "N61": [-0.07, 8.85, 1.8], "N62": [8.71, -0.05, 10.26], "N63": [1.57, 9.09, 4.64], "O64": [4.05, 1.11, 0.27], "O65": [1.88, 3.29, 7.37], "O66": [5.08, 3.45, 1.61], "O67": [7.68, 0.53, 4.61], "O68": [6.18, 9.21, 5.92], "O69": [4.01, 10.74, 5.91], "O70": [8.46, 3.96, 2.39], "O71": [9.21, 0.36, 2.44], "O72": [1.53, 0.82, 3.41], "O73": [4.01, 7.81, 5.34], "O74": [1.78, 0.65, 6.67], "O75": [6.71, 6.66, 5.12], "O76": [5.5, 5.04, 9.3], "O77": [10.02, 6.49, 8.78], "O78": [7.69, 8.11, 1.38], "O79": [3.37, 2.87, 5.1], "O80": [7.11, 1.71, 1.76], "O81": [9.13, 1.43, 7.29], "O82": [5.59, 9.62, 0.63], "O83": [3.95, 8.03, 9.59], "O84": [6.5, 5.83, 2.6], "O85": [10.93, 1.62, 8.85], "O86": [5.53, 8.53, 3.12], "O87": [6.33, 1.68, 6.46], "O88": [3.89, 5.17, 3.5], "O89": [9.89, 10.2, 5.06], "O90": [8.23, 9.2, 7.74], "O91": [0.24, 4.96, 3.65], "O92": [4.14, 2.42, 7.94], "O93": [1.62, 7.53, 10.26], "O94": [5.42, 7.16, 7.59], "O95": [10.42, 2.67, 2.74], "O96": [10.18, 7.5, 6.08], "O97": [-0.25, 9.47, 8.3], "O98": [6.72, 7.94, 9.44], "O99": [3.24, 3.76, 10.23], "O100": [8.67, 2.87, 5.01], "O101": [8.14, 6.7, 7.09], "O102": [2.55, 10.19, 9.34], "O103": [8.51, 4.61, 9.43], "O104": [8.79, 5.36, 4.62], "O105": [0.13, 2.18, 5.47], "O106": [5.47, 10.18, 8.47], "O107": [4.74, 5.15, 6.16], "O108": [8.63, 8.07, 3.82], "O109": [5.2, 0.76, 3.4], "O110": [9.16, 2.33, 0.44], "O111": [2.15, 3.59, 2.28], "La112": [6.47, 8.73, 7.71]}}, "gap_in_hse06_ev": 4.9, "gap_in_r2scan_ev": 3.96, "levels": [{"charges": "+1/0", "above_valence_edge_in_hse06_ev": 0.82, "below_conduction_edge_in_hse06_ev": 4.08, "above_valence_edge_in_r2scan_ev": 0.14, "notes_on_hse06": ["Here a carrier lies mainly on the film's atoms beyond the defect's first neighbours at charge +1, in a trap that the film has anyway or that the defect made."]}, {"charges": "0/−1", "above_valence_edge_in_hse06_ev": 4.95, "below_conduction_edge_in_hse06_ev": -0.06, "above_valence_edge_in_r2scan_ev": 4.12, "notes_on_hse06": ["Here it lies above the conduction edge, so charge −1 is at best metastable.", "Here a carrier lies mainly on the film's atoms beyond the defect's first neighbours at charge −1, in a trap that the film has anyway or that the defect made."]}], "states_in_hse06": [{"charge": "+1", "unpaired_electrons": 1, "carriers": "some trapped elsewhere in the film", "lowest_of_the_charges_tried_at_fermi_levels": "below 0.82 eV", "formation_energy_in_r2scan_ev": -0.46, "correction_included_in_hse06_ev": 0.51, "bonds_of_the_added_La": "O at 2.15, O at 2.32, O at 2.36, O at 2.44, O at 2.56, O at 2.73, O at 2.74, O at 2.76 Å", "atoms_with_most_spin": [{"atom": "N57", "spin": 0.79, "from_the_added_atom_angstrom": 6.0, "bonds": "Al at 1.92, Al at 1.93, Al at 2.02 Å"}], "other_minima": [{"uncorrected_energy_over_this_in_hse06_ev": 0.24, "unpaired_electrons": 1}], "unpaired_electrons_tried_in_either_method": [1], "starts": {"HSE06": 4, "r²SCAN": 10}, "largest_force_ev_per_angstrom": 0.012, "relaxed_positions_of_atoms_that_moved_over_0.15_angstrom": {"Al3": [4.64, 10.03, 2.04], "Al5": [9.41, 1.46, 5.4], "Al6": [9.76, 7.96, 7.8], "Al8": [6.14, 0.59, 4.84], "Al9": [9.97, 4.47, 5.1], "Al13": [9.6, 0.24, 8.43], "Al15": [8.53, 7.15, 5.31], "Al18": [5.49, 8.3, 4.63], "Al23": [5.62, 1.7, 8.01], "Al29": [8.71, 2.0, 2.38], "Al30": [2.01, 5.2, 3.43], "Al37": [3.83, 6.48, 6.62], "Al38": [8.48, 9.86, 3.92], "Al41": [2.87, 2.23, 6.63], "Al43": [1.64, 9.88, 7.95], "Al46": [3.75, 4.28, 8.65], "N50": [10.41, 4.45, 6.93], "N57": [1.75, 5.87, 5.33], "O64": [4.03, 1.1, 0.49], "O65": [1.72, 3.28, 7.42], "O67": [7.9, 1.2, 4.2], "O68": [6.95, 9.47, 4.87], "O69": [4.7, 9.87, 5.5], "O71": [9.11, 0.17, 2.34], "O73": [3.96, 7.58, 5.26], "O74": [2.29, 0.5, 6.54], "O75": [6.6, 7.06, 5.3], "O76": [5.36, 4.97, 9.26], "O79": [3.46, 2.75, 5.13], "O84": [6.4, 5.91, 2.72], "O86": [5.31, 8.57, 2.92], "O90": [8.6, 9.27, 7.61], "O92": [4.14, 2.67, 7.89], "O94": [5.28, 6.93, 7.65], "O95": [10.34, 2.57, 2.83], "O97": [-0.02, 9.55, 8.3], "O100": [8.87, 3.13, 5.18], "O104": [8.61, 5.54, 4.64], "O105": [0.35, 2.01, 5.63], "O106": [5.17, 10.47, 8.46], "O108": [8.8, 8.07, 3.81], "O109": [5.21, 0.89, 3.28], "La112": [6.49, 8.92, 7.33]}}, {"charge": "0", "unpaired_electrons": 0, "lowest_of_the_charges_tried_at_fermi_levels": "above 0.82 eV", "formation_energy_in_r2scan_ev": -0.31, "bonds_of_the_added_La": "O at 2.21, O at 2.29, O at 2.31, O at 2.49, O at 2.50, O at 2.77, O at 2.80, O at 2.93, O at 3.06 Å", "other_minima": [{"uncorrected_energy_over_this_in_hse06_ev": 0.26, "unpaired_electrons": 0}], "unpaired_electrons_tried_in_either_method": [0], "starts": {"HSE06": 3, "r²SCAN": 9}, "largest_force_ev_per_angstrom": 0.027, "relaxed_positions_of_atoms_that_moved_over_0.15_angstrom": {"Al3": [4.64, 9.99, 2.05], "Al5": [9.34, 1.44, 5.43], "Al6": [9.66, 7.95, 7.76], "Al8": [6.0, 0.6, 4.94], "Al9": [10.02, 4.4, 5.07], "Al13": [9.56, 0.23, 8.43], "Al18": [5.66, 8.02, 4.46], "Al23": [5.62, 1.69, 8.02], "Al27": [6.12, 7.4, 1.69], "Al29": [8.74, 2.06, 2.3], "Al38": [8.4, 9.88, 3.95], "Al41": [2.9, 2.19, 6.6], "Al43": [1.58, 9.88, 7.96], "Al46": [3.71, 4.27, 8.64], "N52": [4.75, 6.56, 0.79], "O64": [4.03, 1.09, 0.47], "O67": [7.8, 1.12, 4.31], "O68": [6.74, 9.4, 4.87], "O69": [4.48, 10.34, 5.83], "O71": [9.1, 0.21, 2.39], "O73": [4.2, 7.81, 5.37], "O74": [2.1, 0.55, 6.58], "O75": [6.68, 6.84, 5.21], "O76": [5.36, 4.93, 9.23], "O79": [3.47, 2.72, 5.1], "O86": [5.31, 8.47, 2.83], "O90": [8.48, 9.29, 7.64], "O92": [4.13, 2.64, 7.9], "O94": [5.24, 6.88, 7.63], "O97": [-0.09, 9.53, 8.28], "O100": [8.85, 3.11, 5.13], "O104": [8.72, 5.52, 4.56], "O105": [0.27, 2.05, 5.56], "O106": [5.26, 10.46, 8.55], "O109": [5.2, 0.84, 3.27], "La112": [6.33, 8.89, 7.28]}}, {"charge": "−1", "unpaired_electrons": 1, "carriers": "some trapped elsewhere in the film", "formation_energy_in_r2scan_ev": 3.81, "correction_included_in_hse06_ev": -0.02, "bonds_of_the_added_La": "O at 2.19, O at 2.33, O at 2.41, O at 2.45, O at 2.61, N at 2.81, O at 2.88, O at 2.93, O at 3.00 Å", "atoms_with_most_spin": [{"atom": "Al45", "spin": 0.5, "from_the_added_atom_angstrom": 5.8, "bonds": "O at 1.77, N at 1.89, N at 1.93 Å"}], "other_minima": [{"uncorrected_energy_over_this_in_hse06_ev": 0.4, "unpaired_electrons": 1}], "unpaired_electrons_tried_in_either_method": [1], "starts": {"HSE06": 2, "r²SCAN": 11}, "largest_force_ev_per_angstrom": 0.02, "relaxed_positions_of_atoms_that_moved_over_0.15_angstrom": {"Al1": [5.99, 2.38, 2.74], "Al3": [4.68, 9.98, 2.04], "Al5": [9.45, 1.55, 5.18], "Al6": [9.71, 7.91, 7.71], "Al8": [5.93, 0.65, 4.93], "Al9": [10.01, 4.52, 5.07], "Al13": [9.43, 0.23, 8.22], "Al15": [8.57, 7.15, 5.31], "Al18": [5.66, 8.16, 4.54], "Al22": [10.12, 4.31, 2.13], "Al23": [5.56, 1.72, 8.0], "Al26": [10.77, 2.56, 7.21], "Al27": [6.15, 7.4, 1.73], "Al29": [8.68, 1.89, 2.22], "Al32": [7.52, 1.53, -0.18], "Al34": [10.77, 2.27, 10.4], "Al38": [8.41, 9.89, 3.9], "Al41": [2.85, 2.22, 6.6], "Al45": [10.22, 10.04, 1.09], "Al46": [3.72, 4.3, 8.66], "N55": [0.18, 4.2, 0.24], "N59": [6.22, 2.51, 9.57], "N61": [0.09, 8.7, 1.96], "N62": [7.99, 0.05, 9.42], "O64": [4.02, 1.08, 0.49], "O65": [1.69, 3.28, 7.36], "O67": [7.92, 1.22, 4.07], "O68": [6.76, 9.55, 4.88], "O69": [4.44, 10.35, 5.77], "O70": [8.37, 3.82, 2.32], "O71": [9.08, 0.05, 2.23], "O73": [4.16, 7.83, 5.37], "O74": [2.08, 0.57, 6.63], "O75": [6.7, 6.97, 5.26], "O76": [5.33, 5.01, 9.2], "O79": [3.47, 2.75, 5.12], "O80": [6.99, 1.62, 1.53], "O81": [9.18, 1.53, 6.97], "O85": [10.75, 1.64, 8.77], "O86": [5.37, 8.51, 2.87], "O89": [9.87, 10.31, 4.82], "O90": [8.63, 9.23, 7.18], "O92": [4.1, 2.71, 7.85], "O94": [5.24, 6.98, 7.61], "O95": [10.29, 2.48, 2.78], "O96": [10.29, 7.38, 6.05], "O98": [6.77, 7.76, 9.49], "O100": [8.85, 3.21, 5.07], "O104": [8.69, 5.58, 4.51], "O105": [0.36, 2.1, 5.47], "O106": [5.0, 10.52, 8.46], "O109": [5.2, 0.87, 3.26], "O110": [9.09, 2.07, 0.39], "La112": [6.47, 9.04, 7.43]}}]}